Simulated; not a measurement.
{"formula": "Hf7SiO16", "space_group": "P1", "property": "Bader charges", "method": {"name": "r²SCAN, with Bader's analysis of the density", "program": "our DFT code", "known_error": "In our tests on over 100 crystals, our DFT code's and VASP's mean charges of an element differed by 0.01 e in the median, and by about 0.3 e at most, in perchlorates, where our DFT code's match a calculation with all the electrons."}, "notes": ["Sites are numbered by element in the order of the structure's list, and are given only where an element's atoms differ by 0.05 e or more.", "A Bader charge is not an oxidation state: in a salt it's usually smaller, and in an alloy it also counts how the atoms share the space.", "Our own script averages the atoms' charges, and gives any maximum of the density on a bond between two like atoms of a non-metal or metalloid to those atoms.", "The values leave out spin–orbit coupling.", "The remaining notes are on the crystal's structure and ground state.", "The gap in r²SCAN is typically 20 to 30% too narrow, by our tests."], "structure": {"cell": {"a": 7.308, "b": 7.363, "c": 10.115, "alpha": 84.46, "beta": 84.44, "gamma": 86.27}, "sites": [["Hf", "1a", 0, 0, 0], ["Hf", "1a", 0.001, 0.0224, 0.4892], ["Hf", "1a", 0.1693, 0.2613, 0.2176], ["Hf", "1a", 0.1904, 0.2367, 0.7384], ["Hf", "1a", 0.2032, 0.7298, 0.2293], ["Hf", "1a", 0.228, 0.7095, 0.7061], ["Hf", "1a", 0.4604, 0.0563, 0.499], ["Hf", "1a", 0.4912, 0.4981, 0.9871], ["Hf", "1a", 0.6586, 0.78, 0.2157], ["Hf", "1a", 0.6766, 0.7621, 0.7271], ["Hf", "1a", 0.7004, 0.2385, 0.2254], ["Hf", "1a", 0.7165, 0.2256, 0.7226], ["Hf", "1a", 0.9458, 0.5385, 0.4892], ["Hf", "1a", 0.9725, 0.5509, 0.9833], ["Si", "1a", 0.4914, 0.057, 0.9861], ["Si", "1a", 0.5122, 0.5315, 0.4725], ["O", "1a", 0.0369, 0.7957, 0.3961], ["O", "1a", 0.06, 0.7941, 0.8818], ["O", "1a", 0.1168, 0.48, 0.3279], ["O", "1a", 0.13, 0.9953, 0.1681], ["O", "1a", 0.1518, 0.4655, 0.8297], ["O", "1a", 0.1891, 0.9846, 0.6326], ["O", "1a", 0.2345, 0.5278, 0.0877], ["O", "1a", 0.2478, 0.1097, 0.388], ["O", "1a", 0.2744, 0.0879, 0.9194], ["O", "1a", 0.3, 0.5138, 0.5701], ["O", "1a", 0.4198, 0.6776, 0.3406], ["O", "1a", 0.4312, 0.6714, 0.8288], ["O", "1a", 0.4329, 0.2143, 0.121], ["O", "1a", 0.4512, 0.8421, 0.0863], ["O", "1a", 0.4522, 0.1922, 0.6634], ["O", "1a", 0.4861, 0.7906, 0.5844], ["O", "1a", 0.5375, 0.326, 0.4029], ["O", "1a", 0.5598, 0.2719, 0.898], ["O", "1a", 0.6256, 0.9634, 0.8525], ["O", "1a", 0.6275, 0.9909, 0.3338], ["O", "1a", 0.6497, 0.5068, 0.1398], ["O", "1a", 0.6636, 0.479, 0.6101], ["O", "1a", 0.7225, 0.034, 0.0823], ["O", "1a", 0.7237, 0.6118, 0.3886], ["O", "1a", 0.7485, 0.0155, 0.5985], ["O", "1a", 0.7515, 0.5719, 0.8809], ["O", "1a", 0.9094, 0.2049, 0.3439], ["O", "1a", 0.929, 0.736, 0.1285], ["O", "1a", 0.9363, 0.1663, 0.8379], ["O", "1a", 0.9498, 0.7017, 0.6426], ["O", "1a", 0.9559, 0.2952, 0.0901], ["O", "1a", 0.9846, 0.2883, 0.5984]], "relaxed_in": "r²SCAN", "starting_structure": "a calculated one from the Open Quantum Materials Database"}, "values": {"mean_charges_e": {"Hf": 2.73, "Si": 3.29, "O": -1.4}, "charges_of_unlike_sites_e": {"O1": -1.34, "O2": -1.35, "O3": -1.33, "O4": -1.33, "O5": -1.35, "O6": -1.39, "O7": -1.4, "O8": -1.34, "O9": -1.49, "O10": -1.5, "O11": -1.46, "O12": -1.32, "O13": -1.48, "O14": -1.48, "O15": -1.33, "O16": -1.37, "O17": -1.52, "O18": -1.43, "O19": -1.47, "O20": -1.35, "O21": -1.38, "O22": -1.49, "O23": -1.43, "O24": -1.45, "O25": -1.38, "O26": -1.36, "O27": -1.34, "O28": -1.39, "O29": -1.35, "O30": -1.38, "O31": -1.38, "O32": -1.4}, "mean_basin_volumes_Å3": {"Hf": 9.9, "Si": 2.9, "O": 12.3}}, "ground_state": {"method": "r²SCAN", "program": "our DFT code", "energy_above_hull_meV_per_atom": 96, "magnetic_order": "none"}, "run_times": {"this_property": ["Our DFT code, r²SCAN single point with Bader charges (48 atoms, 75 k-points): 1.9 min on 16 vCPUs (AMD EPYC)."]}}